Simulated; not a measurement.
{"formula": "Tl2Cd2(SO4)3", "space_group": "P2_13", "property": "relaxed structure and ground state", "method": {"name": "rev-vdW-DF2", "program": "VASP 6.6.1", "in_general": "The crystal is relaxed with density functional theory in VASP, a plane-wave PAW code, using rev-vdW-DF2, a nonlocal van der Waals functional, with spin. DFT starts from a learned potential's guess (PET-MAD or PET-OMat) where that lies near the starting structure, and from the starting structure too where the guess goes far. A few collinear magnetic orders are tried wherever a moment survives, and the relaxation keeps the starting symmetry unless such an order lowers it. All this is at 0 K, for perfectly ordered crystals, without zero-point energy, spin–orbit coupling or a Hubbard U. VASP gives the energies, forces and stresses, and our own optimiser moves the atoms and the cell, with the stress corrected for the finite cutoff.", "caveats": ["Spin–orbit coupling, which is left out, may narrow this gap. In our tests on 202 insulators with thallium, pooled over methods from PBE and r²SCAN to hybrids and G₀W₀, it took 0.15 eV off the gap in the median, and up to 1.0."]}, "values": {"volume_Å3_per_atom": 14.77, "density_g_per_cm3": 5.45, "formation_energy_eV_per_atom": -1.394, "band_gap_eV": 4.31, "least_direct_gap_eV": 4.31, "magnetic_order": "none"}, "structure": {"cell": {"a": 10.394}, "sites": [["Tl", "4a", 0.057, 0.057, 0.057], ["Tl", "4a", 0.8188, 0.8188, 0.8188], ["Cd", "4a", 0.3344, 0.3344, 0.3344], ["Cd", "4a", 0.5835, 0.5835, 0.5835], ["S", "12b", 0.0143, 0.2282, 0.3774], ["O", "12b", 0.0171, 0.5939, 0.1663], ["O", "12b", 0.003, 0.0603, 0.76], ["O", "12b", 0.0255, 0.8207, 0.2241], ["O", "12b", 0.0925, 0.8463, 0.7379]], "relaxed_in": "rev-vdW-DF2", "starting_structure": "a measured one from the Crystallography Open Database", "before_relaxation": {"space_group": "P2_13", "cell": {"a": 10.421}, "sites": [["Tl", "4a", 0.0518, 0.0518, 0.0518], ["Tl", "4a", 0.8175, 0.8175, 0.8175], ["Cd", "4a", 0.3322, 0.3322, 0.3322], ["Cd", "4a", 0.5896, 0.5896, 0.5896], ["S", "12b", 0.0141, 0.2222, 0.3758], ["O", "12b", 0.0001, 0.5958, 0.1732], ["O", "12b", 0.0121, 0.061, 0.741], ["O", "12b", 0.038, 0.8161, 0.218], ["O", "12b", 0.0981, 0.8553, 0.747]]}}, "measured": ["Measured at 295 K: a = 10.421 Å (Guelylah et al., Acta Crystallographica C, 1996; COD 2005699). The relaxed volume is 0.8% smaller. In the measured cell, the relaxed fractional coordinates put every atom within 0.22 Å of its measured place."], "notes_on_the_results": {"notes": ["Relaxed Tl₂Cd₂(SO₄)₃: space group P2_13, 76 atoms in the primitive cell, 14.77 Å³ per atom, 5.45 g/cm³", "Neighbours: Tl1 has 9 O (3 at 3.00, 3 at 3.03 and 3 at 3.14 Å) [3 more O at 3.66 Å]. Tl2 has 15 O at 2.98 to 3.40 Å. Cd1 has 6 O (3 at 2.26 and 3 at 2.29 Å) [CdO₆ octahedron, angles 80 to 100°]. Cd2 has 6 O (3 at 2.29 and 3 at 2.31 Å) [CdO₆ octahedron, angles 84 to 96°]. S has 4 O (2 at 1.49 and 2 at 1.50 Å). O1 has 1 S at 1.50 Å, 1 Cd at 2.29 Å (S–O–Cd 122°) and 2 Tl at 3.00 and 3.27 Å. O2 has 1 S at 1.50 Å, 1 Cd at 2.29 Å (S–O–Cd 142°) and 3 Tl (1 at 3.14, 1 at 3.22 and 1 at 3.36 Å). O3 has 1 S at 1.49 Å, 1 Cd at 2.31 Å (S–O–Cd 165°) and 2 Tl at 3.03 and 3.40 Å. O4 has 1 S at 1.49 Å, 1 Cd at 2.26 Å (S–O–Cd 140°) and 1 Tl at 2.98 Å. The shortest Tl–S distance is 3.55 Å and Tl–Cd 3.94 Å.", "Formation energy: −1.394 eV per atom, from hcp Tl (space group P6_3/mmc), hcp Cd (space group P6_3/mmc), orthorhombic S₈ (space group Fddd) and O₂ molecules.", "Magnetism: no moments survive from a start with parallel spins.", "Band gap (rev-vdW-DF2): 4.31 eV, direct, at a point near k = (0.1, 0.1, 0.1). The conduction bands are as low at Γ, to within 0.01 eV. Spin–orbit coupling, which is left out, may narrow this gap. In our tests on 202 insulators with thallium, pooled over methods from PBE and r²SCAN to hybrids and G₀W₀, it took 0.15 eV off the gap in the median, and up to 1.0. Here k is in the reciprocal axes of the conventional cell."]}, "run_times": {"this_calculation": ["The learned potential PET-MAD, first guess at the structure, which DFT may not use (76 atoms): 19 s on 4 vCPUs (AMD EPYC).", "VASP, rev-vdW-DF2 single point (76 atoms, 4 k-points, spin-polarised, light settings): 7.2 min on 32 vCPUs (AMD EPYC).", "The learned potential PET-OMat, finite-difference Hessian to precondition DFT's relaxation, 2 runs (76 atoms): 19 s each on 4 vCPUs (AMD EPYC).", "VASP, rev-vdW-DF2 relaxation, 2 runs (76 atoms): 30 min (3×3×3 k-mesh, 3 steps) and 57 min (4 k-points, 13 steps) on 32 vCPUs (AMD EPYC).", "VASP, rev-vdW-DF2 single point with band energies (76 atoms, 3×3×3 k-mesh, bands at 38 k-points): 85 min on 32 vCPUs (Intel Xeon).", "Together these used 96 vCPU-hours."]}}